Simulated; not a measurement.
{"series": "on bare cubic TaN(100), distorted: MMe₃ dissociates at its bond to Me", "what_changes": "the central atom M", "about": "These values are gathered from the members' own records, and the series may have further members that aren't given here. A pair of members is compared in the methods that have both. The methods disagree on it if two put it in opposite orders, each by more than any stated margin, and it's otherwise too close to tell if one is within that margin. Signs are counted likewise. A percentage is null where the mean size is within the margin. Agreement between methods doesn't show that they're right.", "quantities": [{"quantity": "the adsorption energy, in eV", "methods_and_checks": ["Plane-wave PAW DFT on slabs in the DFT code, with no zero-point terms. A learned potential proposed the structures, r²SCAN+rVV10 converged them, and any other method is a single point on those. This sort of step missed our check against measurements. Against 10 barriers from the gas to the dissociation of H₂, CH₄ and NH₃ on elemental metals, derived from experiments, r²SCAN+rVV10 was off by 0.34 eV on average (55% of their mean size), and too low in 9. Of 24 differences over 0.3 eV between those cases, r²SCAN+rVV10 had the right sign in 24, and was off by 0.26 eV (35%) on average. Most of the references are for a rigid face, where ours relaxes. That of H₂ on Ru is on the way in from the gas, where ours is a later saddle. No precursor was checked. RPBE has no dispersion term, so can put a state that dispersion binds, as it does a large adsorbed molecule, far too high. The methods' agreement is therefore also counted without it."], "members": [{"member": "Al (monomer)", "note": "Its own record lists a doubt.", "r²SCAN+rVV10": -2.5, "rev-vdW-DF2": -2.02, "RPBE": -0.51}, {"member": "Ga", "note": "Its own record lists a doubt. ", "r²SCAN+rVV10": -1.79, "rev-vdW-DF2": -1.31, "RPBE": 0.23}, {"member": "In", "note": "Its own record lists a doubt. ", "r²SCAN+rVV10": -1.7, "rev-vdW-DF2": -1.21, "RPBE": 0.33}], "agreement": {"margin": 0.03, "all methods but RPBE": {"on_each_member's_sign": {"agree": 3, "disagree": 0}, "on_each_pair's_order": {"agree": 3, "disagree": 0}}, "all methods": {"on_each_member's_sign": {"agree": 1, "disagree": 2}, "on_each_pair's_order": {"agree": 3, "disagree": 0}}, "rev-vdW-DF2 against r²SCAN+rVV10": {"on_each_member's_sign": {"agree": 3, "disagree": 0}, "on_each_pair's_order": {"agree": 3, "disagree": 0}, "mean_difference": 0.483, "mean_absolute_difference_as_percent_of_the_mean_size": 24.2, "mean_absolute_difference_in_changes_between_members_as_percent_of_their_mean_size": 1.3}, "RPBE against r²SCAN+rVV10": {"on_each_member's_sign": {"agree": 1, "disagree": 2}, "on_each_pair's_order": {"agree": 3, "disagree": 0}, "mean_difference": 2.01, "mean_absolute_difference_as_percent_of_the_mean_size": 100.8, "mean_absolute_difference_in_changes_between_members_as_percent_of_their_mean_size": 5.0}}}, {"quantity": "the reaction energy, in eV", "methods_and_checks": ["Plane-wave PAW DFT on slabs in the DFT code, with no zero-point terms. A learned potential proposed the structures, r²SCAN+rVV10 converged them, and any other method is a single point on those. This sort of step missed our check against measurements. Against 10 barriers from the gas to the dissociation of H₂, CH₄ and NH₃ on elemental metals, derived from experiments, r²SCAN+rVV10 was off by 0.34 eV on average (55% of their mean size), and too low in 9. Of 24 differences over 0.3 eV between those cases, r²SCAN+rVV10 had the right sign in 24, and was off by 0.26 eV (35%) on average. Most of the references are for a rigid face, where ours relaxes. That of H₂ on Ru is on the way in from the gas, where ours is a later saddle. No precursor was checked. RPBE has no dispersion term, so can put a state that dispersion binds, as it does a large adsorbed molecule, far too high. The methods' agreement is therefore also counted without it."], "members": [{"member": "Al (monomer)", "note": "Its own record lists a doubt. The program warned of one of its states in RPBE.", "r²SCAN+rVV10": -2.33, "rev-vdW-DF2": -1.81, "RPBE": -0.53}, {"member": "Ga", "note": "Its own record lists a doubt. ", "r²SCAN+rVV10": -2.36, "rev-vdW-DF2": -1.89, "RPBE": -0.56}, {"member": "In", "note": "Other bonds changed too, so its value isn't this step's."}], "agreement": {"margin": 0.03, "all methods but RPBE": {"on_each_member's_sign": {"agree": 2, "disagree": 0}, "on_each_pair's_order": {"agree": 0, "disagree": 0, "too_close_to_tell": 1}}, "all methods": {"on_each_member's_sign": {"agree": 2, "disagree": 0}, "on_each_pair's_order": {"agree": 0, "disagree": 0, "too_close_to_tell": 1}}, "rev-vdW-DF2 against r²SCAN+rVV10": {"on_each_member's_sign": {"agree": 2, "disagree": 0}, "on_each_pair's_order": {"agree": 0, "disagree": 0, "too_close_to_tell": 1}, "mean_difference": 0.495, "mean_absolute_difference_as_percent_of_the_mean_size": 21.1, "mean_absolute_difference_in_changes_between_members_as_percent_of_their_mean_size": null}, "RPBE against r²SCAN+rVV10": {"on_each_member's_sign": {"agree": 2, "disagree": 0}, "on_each_pair's_order": {"agree": 0, "disagree": 0, "too_close_to_tell": 1}, "mean_difference": 1.8, "mean_absolute_difference_as_percent_of_the_mean_size": 76.8, "mean_absolute_difference_in_changes_between_members_as_percent_of_their_mean_size": null}}}]}